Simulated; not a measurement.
{"material": "amorphous SiO₂/largely crystalline HfO₂ with an oxide layer of 75% Hg and 25% Ta", "family": "dipole layers between amorphous silica and largely crystalline hafnia", "design": {"dopant": "Hg", "codopant": "Ta", "share": 25}, "added_cations_1e14_per_cm2": {"Hg": 5.44, "Ta": 1.81}, "method": "Learned potentials made this structure. NEP89 quenched the two films, and PET-MAD relaxed them, and then, with every mass set to 25 u, melted the middle of the stack at 5000 K, held it at 3200 K for 4.5 ps, cooled it to 1400 K in 9 ps and then to 100 K, and relaxed it. r²SCAN at 500 eV (PAW, Γ point, dipole correction) then relaxed it for up to 12 steps, towards 0.12 eV/Å. Atoms tagged 0 stayed where the potentials put them, and those tagged 2 moved as one body. The undoped stacks' and crystalline oxides' values were calculated beforehand in the DFT code, with the same PAW files. A threshold shift is the vacuum step of a blank, which is the same stack with a layer of HfO₂, less this stack's.", "check_against_measurements": "This method missed its check: for six elements, differences between mean shifts were 0.32 V off, where 0.25 was allowed and predicting no change gives 0.44. That supports a large change's direction, and not its size. The other quantities are unchecked. No measured shift was compared for Hg.", "limits": "There is no silicon channel, gate metal or fixed charge, and the layer was put at the interface by hand. The potentials have no explicit long-range electrostatics. PET-MAD's energies favour large dipoles more than r²SCAN's do, so it probably exaggerates differences between layers. The slab's free faces can set its gap. The melt's height is fixed by an assumed volume for each oxide, which the added thickness mostly repeats.", "note": "This is one small glass. Its step scatters from glass to glass by 0.6 to 1.2 V, depending on the layer, so only the mean of many is a prediction. A state's shares are as the DFT code divides it among the atoms, and another division would give other shares.", "zero_of_the_shifts": "The blank only adds HfO₂ to HfO₂, which should shift nothing, yet its vacuum step lies 0.26 ± 0.05 V from that of the stack with no layer, for an unknown cause. So the zero of these shifts is unsure by about that much, and those from the blank were mostly more negative than the measured ones.", "r2SCAN": {"vacuum_step_hafnia_less_silica_eV": -0.84, "slab_gap_eV": 2.234, "highest_filled_state_shares": {"Si": 0.0, "O": 0.92, "Hf": 0.03, "Hg": 0.05, "Ta": 0.0}, "lowest_empty_state_shares": {"Si": 0.01, "O": 0.52, "Hf": 0.02, "Hg": 0.43, "Ta": 0.03}, "threshold_shift_V": -0.578, "largest_force_left_eV_per_angstrom": 0.041, "dopants": {"Hg": {"effective_coordination_number": 2.42, "oxygen_bond_angstrom": 2.092, "share_of_its_oxygens_on_Si": 0.2, "share_of_its_oxygens_on_Hf": 0.4}, "Ta": {"effective_coordination_number": 5.17, "oxygen_bond_angstrom": 1.946, "share_of_its_oxygens_on_Si": 0.27, "share_of_its_oxygens_on_Hf": 0.45}}, "Si_O_Si_bridges": 45, "oxygens_on_one_Si": 6, "O_O_bonds": 0}, "structure_from_the_learned_potentials": {"cell_angstrom": [10.5, 10.5, 29.0], "elements": "Si O O Si Si Si Si O O Si Si O Si O O O O O O Si O O Si O O O O Si O Si O Si O O O O O O Si O O O Si O Si O Si Si O Si O Si Si O O Si O O O O O O O Si O Si O O O O O O O O O Hf Hf Hf O O O Hf O Hf O Hf O Hf Hf Hf O O O Hf O O Hf Hf O O Hf Hf O O O Hf O O Hf O O Hf O O O O O Hf Hf O O Hf O O Hf O O Hf Hf O O O O O O O O O O O Hf O O O Hg Ta O O O Hg O O O Hg O O O Ta Hg O O Hg Hg", "tags": "0001100000110101011101100110010111110111010011111000110111100100101010101212122222122221221121121121212111221112112121221122122221112112112111221111111111111111111", "positions_angstrom": [[0.76, 0.581, 5.781], [4.452, 4.374, 7.947], [8.65, 3.185, 6.67], [3.325, 3.282, 12.069], [9.297, 5.322, 10.233], [4.683, 7.5, 6.48], [5.706, 1.906, 5.873], [0.191, 9.733, 6.487], [2.17, 0.05, 5.128], [8.631, 1.666, 6.081], [6.464, 6.84, 10.463], [4.834, 6.626, 10.192], [9.533, 9.768, 7.63], [3.583, 3.938, 15.697], [4.379, 6.017, 5.867], [10.232, 6.633, 9.879], [1.183, 1.844, 6.706], [1.566, 0.19, 10.652], [7.897, 0.713, 15.633], [8.092, 0.291, 12.487], [5.341, 3.475, 5.608], [5.706, 10.104, 9.223], [7.912, 9.622, 15.28], [3.704, 10.429, 7.383], [3.813, 7.754, 7.836], [4.201, 9.911, 11.322], [9.988, 4.618, 11.53], [9.352, 4.511, 7.273], [2.787, 3.875, 5.97], [0.764, 5.031, 12.471], [4.206, 8.718, 5.49], [7.931, 2.102, 14.771], [10.154, 9.9, 9.117], [4.978, 3.534, 18.507], [5.343, 1.832, 16.586], [6.755, 0.327, 11.552], [7.197, 1.58, 5.33], [6.422, 8.29, 11.228], [3.264, 4.242, 9.08], [7.715, 5.743, 10.84], [8.646, 0.603, 7.323], [1.494, 6.323, 11.825], [1.56, 3.396, 6.917], [2.054, 3.38, 8.462], [3.502, 7.069, 9.284], [1.851, 3.844, 12.544], [0.979, 7.342, 10.692], [3.112, 0.585, 10.868], [2.323, 7.965, 9.979], [7.62, 7.162, 7.629], [9.89, 1.242, 5.087], [4.726, 0.668, 8.413], [5.775, 9.762, 10.826], [3.071, 1.695, 11.993], [8.622, 8.436, 7.626], [0.088, 10.028, 10.663], [7.021, 7.1, 9.036], [3.764, 1.285, 9.544], [3.7, 3.844, 10.575], [9.582, 4.357, 8.87], [0.354, 4.46, 6.638], [0.269, 8.6, 11.402], [4.675, 0.869, 5.153], [4.265, 4.461, 6.322], [9.399, 0.189, 11.528], [3.661, 10.243, 5.758], [2.638, 5.724, 9.109], [8.454, 5.859, 7.044], [2.07, 3.416, 18.275], [5.608, 1.663, 7.49], [8.37, 1.676, 13.265], [6.298, 7.531, 6.742], [8.991, 3.069, 15.509], [6.599, 1.636, 23.91], [4.91, 8.63, 20.178], [5.161, 1.635, 22.385], [6.156, 8.839, 18.235], [10.416, 5.13, 22.38], [6.273, 10.384, 22.098], [9.044, 5.129, 23.849], [3.747, 6.89, 21.905], [10.411, 1.634, 22.382], [7.588, 5.083, 20.205], [5.158, 8.636, 22.39], [3.745, 10.388, 21.902], [7.746, 10.383, 23.482], [9.005, 3.375, 21.897], [3.662, 6.886, 19.744], [7.749, 6.883, 23.483], [7.75, 3.38, 23.48], [1.43, 8.423, 16.392], [10.462, 6.966, 18.494], [3.788, 8.64, 23.862], [0.967, 5.12, 18.605], [2.398, 5.197, 20.109], [8.999, 6.885, 21.898], [3.49, 10.382, 19.773], [8.734, 10.398, 19.729], [1.347, 8.635, 23.91], [10.168, 5.09, 20.243], [2.496, 6.885, 23.487], [8.727, 3.349, 19.839], [6.282, 3.383, 22.089], [7.329, 0.013, 18.237], [10.122, 1.654, 20.191], [3.456, 3.406, 19.818], [1.032, 3.382, 22.089], [6.605, 5.131, 23.91], [0.936, 1.678, 18.501], [7.642, 8.424, 19.545], [10.111, 10.402, 18.268], [2.498, 3.382, 23.484], [7.77, 9.621, 13.61], [2.55, 6.412, 17.984], [1.025, 6.884, 22.096], [4.814, 10.327, 18.234], [1.023, 10.386, 22.096], [8.905, 6.838, 19.766], [2.494, 10.386, 23.486], [9.04, 8.635, 23.853], [5.279, 6.884, 18.204], [6.036, 1.64, 18.429], [3.789, 1.635, 23.859], [3.754, 3.381, 21.901], [6.246, 5.112, 18.73], [6.274, 6.886, 22.099], [1.352, 5.132, 23.91], [10.41, 8.635, 22.382], [5.165, 5.132, 22.386], [6.691, 8.871, 16.108], [7.58, 1.73, 19.941], [0.387, 5.374, 14.01], [8.996, 10.385, 21.896], [4.919, 5.262, 20.298], [4.868, 1.567, 20.174], [6.6, 8.634, 23.913], [2.357, 1.663, 20.043], [2.378, 8.521, 19.787], [1.347, 1.638, 23.911], [4.466, 7.486, 14.533], [0.891, 8.775, 18.423], [0.044, 5.225, 16.618], [3.793, 5.134, 23.855], [9.039, 1.63, 23.855], [4.312, 9.56, 14.598], [8.784, 4.56, 16.711], [4.434, 3.516, 13.166], [7.925, 5.531, 15.315], [0.936, 1.79, 16.352], [6.275, 6.567, 14.942], [8.043, 6.008, 17.931], [9.989, 3.459, 18.25], [6.553, 2.914, 14.611], [1.392, 3.647, 15.35], [3.795, 0.976, 14.516], [7.452, 3.512, 17.937], [10.079, 8.708, 20.252], [4.681, 2.604, 15.006], [10.151, 7.15, 14.881], [2.114, 10.499, 18.248], [9.332, 8.902, 15.587], [3.314, 6.808, 16.155], [1.175, 10.366, 15.755]]}, "structure_after_r2SCAN": {"cell_angstrom": [10.5, 10.5, 29.0], "elements": "Si O O Si Si Si Si O O Si Si O Si O O O O O O Si O O Si O O O O Si O Si O Si O O O O O O Si O O O Si O Si O Si Si O Si O Si Si O O Si O O O O O O O Si O Si O O O O O O O O O Hf Hf Hf O O O Hf O Hf O Hf O Hf Hf Hf O O O Hf O O Hf Hf O O Hf Hf O O O Hf O O Hf O O Hf O O O O O Hf Hf O O Hf O O Hf O O Hf Hf O O O O O O O O O O O Hf O O O Hg Ta O O O Hg O O O Hg O O O Ta Hg O O Hg Hg", "tags": "0001100000110101011101100110010111110111010011111000110111100100101010101212122222122221221121121121212111221112112121221122122221112112112111221111111111111111111", "positions_angstrom": [[0.76, 0.581, 5.781], [4.452, 4.374, 7.947], [8.65, 3.185, 6.67], [3.3, 3.362, 12.07], [9.297, 5.35, 10.224], [4.683, 7.5, 6.48], [5.706, 1.906, 5.873], [0.191, 9.733, 6.487], [2.17, 0.05, 5.128], [8.631, 1.666, 6.081], [6.466, 6.881, 10.459], [4.836, 6.649, 10.183], [9.533, 9.768, 7.63], [3.941, 4.454, 15.64], [4.379, 6.017, 5.867], [10.222, 6.665, 9.841], [1.183, 1.844, 6.706], [1.602, 0.225, 10.674], [8.079, 1.027, 15.556], [8.163, 0.449, 12.451], [5.341, 3.475, 5.608], [5.705, 10.117, 9.236], [8.075, 9.921, 15.278], [3.704, 10.429, 7.383], [3.813, 7.754, 7.836], [4.244, 9.995, 11.365], [9.995, 4.699, 11.542], [9.352, 4.511, 7.273], [2.787, 3.875, 5.97], [0.78, 5.134, 12.464], [4.206, 8.718, 5.49], [8.096, 2.394, 14.661], [10.194, 9.917, 9.098], [5.192, 3.973, 18.495], [5.63, 2.305, 16.548], [6.803, 0.396, 11.537], [7.197, 1.58, 5.33], [6.415, 8.326, 11.246], [3.252, 4.264, 9.067], [7.713, 5.774, 10.801], [8.646, 0.603, 7.323], [1.552, 6.342, 11.716], [1.56, 3.396, 6.917], [2.054, 3.38, 8.462], [3.502, 7.084, 9.28], [1.833, 3.911, 12.574], [0.982, 7.377, 10.634], [3.142, 0.646, 10.89], [2.321, 8.01, 9.926], [7.62, 7.162, 7.629], [9.89, 1.242, 5.087], [4.726, 0.668, 8.413], [5.805, 9.815, 10.848], [3.092, 1.763, 12.014], [8.622, 8.436, 7.626], [0.126, 10.065, 10.644], [7.018, 7.194, 9.038], [3.779, 1.314, 9.542], [3.662, 3.882, 10.564], [9.582, 4.357, 8.87], [0.354, 4.46, 6.638], [0.284, 8.628, 11.375], [4.675, 0.869, 5.153], [4.265, 4.461, 6.322], [9.45, 0.26, 11.488], [3.661, 10.243, 5.758], [2.632, 5.748, 9.072], [8.454, 5.859, 7.044], [2.277, 3.878, 18.23], [5.608, 1.663, 7.49], [8.493, 1.866, 13.162], [6.298, 7.531, 6.742], [9.09, 3.414, 15.429], [6.799, 2.101, 23.878], [5.119, 9.094, 20.136], [5.361, 2.1, 22.352], [6.342, 9.286, 18.255], [10.616, 5.595, 22.348], [6.473, 10.849, 22.065], [9.244, 5.594, 23.816], [3.947, 7.355, 21.873], [10.611, 2.099, 22.349], [7.782, 5.542, 20.174], [5.358, 9.101, 22.358], [3.945, 10.853, 21.87], [7.946, 10.848, 23.45], [9.205, 3.84, 21.865], [3.865, 7.332, 19.714], [7.949, 7.347, 23.45], [7.949, 3.844, 23.448], [1.626, 8.885, 16.359], [10.673, 7.414, 18.451], [3.988, 9.105, 23.83], [1.16, 5.578, 18.569], [2.589, 5.662, 20.076], [9.199, 7.35, 21.866], [3.686, 10.844, 19.743], [8.946, 10.847, 19.702], [1.547, 9.1, 23.877], [10.367, 5.535, 20.201], [2.696, 7.35, 23.455], [8.925, 3.798, 19.82], [6.482, 3.848, 22.057], [7.529, 0.449, 18.229], [10.323, 2.113, 20.159], [3.657, 3.871, 19.79], [1.232, 3.847, 22.057], [6.804, 5.596, 23.878], [1.137, 2.134, 18.474], [7.856, 8.855, 19.52], [10.305, 10.861, 18.229], [2.698, 3.847, 23.451], [7.86, 9.831, 13.622], [2.758, 6.848, 17.945], [1.225, 7.349, 22.064], [5.009, 10.801, 18.202], [1.223, 10.85, 22.064], [9.111, 7.276, 19.725], [2.694, 10.851, 23.454], [9.24, 9.1, 23.821], [5.486, 7.326, 18.171], [6.246, 2.082, 18.43], [3.989, 2.1, 23.826], [3.954, 3.846, 21.869], [6.453, 5.557, 18.692], [6.474, 7.35, 22.067], [1.552, 5.597, 23.877], [10.61, 9.1, 22.35], [5.365, 5.597, 22.354], [6.851, 9.232, 16.139], [7.778, 2.181, 19.929], [0.447, 5.64, 13.962], [9.195, 10.85, 21.863], [5.121, 5.718, 20.256], [5.061, 2.023, 20.158], [6.8, 9.099, 23.88], [2.555, 2.132, 20.007], [2.591, 8.967, 19.732], [1.547, 2.103, 23.879], [4.655, 7.882, 14.489], [1.087, 9.232, 18.39], [0.245, 5.605, 16.566], [3.993, 5.598, 23.822], [9.239, 2.094, 23.823], [4.502, 9.935, 14.623], [8.977, 4.906, 16.666], [4.441, 3.69, 13.105], [8.065, 5.881, 15.285], [1.116, 2.251, 16.325], [6.438, 6.95, 14.941], [8.292, 6.392, 17.886], [10.179, 3.891, 18.213], [6.713, 3.188, 14.395], [1.773, 4.129, 15.442], [3.969, 1.341, 14.62], [7.659, 3.932, 17.914], [10.291, 9.168, 20.205], [4.895, 2.981, 14.969], [10.292, 7.452, 14.815], [2.31, 10.958, 18.225], [9.486, 9.181, 15.572], [3.517, 7.269, 16.13], [1.365, 10.825, 15.75]]}, "run_times": ["melt and quench of 2 cells with the learned potential PET-MAD, 64 runs (163 atoms): 2,090 to 4,747 s each on 4 vCPUs (AMD EPYC, Intel Xeon).", "r²SCAN relaxation, 121 runs (163 atoms): 178 to 1,068 s each on 16 vCPUs (AMD EPYC, Intel Xeon).", "HSE06 single point, 3 runs (163 atoms): 569 to 988 s each on 16 vCPUs (AMD EPYC, Intel Xeon)."]}